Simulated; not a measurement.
{"formula": "CuNpF6", "space_group": "P-1", "property": "effective masses", "method": {"name": "r²SCAN without spin–orbit coupling or phonons, as the bare bands' conductivity masses, averaged over each edge's carriers at 300 K", "program": "The DFT code and BoltzTraP2 26.3.1"}, "notes": ["A carrier's mass is the harmonic mean over directions.", "The distance to the next band is the least at one k-point, among the states within 0.1 eV of the edge.", "A density-of-states mass is that of one band with both spins which would hold as many carriers.", "The moments are held in their order, which a real crystal may have lost at 300 K. Another order, even of nearly the same energy, can halve or double a heavy mass.", "Values are capped at 50 mₑ. A heavier mass is only rough, and the interpolation's noise can make it far too light.", "In reality an actinide's 5f bands are much changed by spin–orbit coupling and by correlation, which are left out, so the figures for any edge that is made of them are only a rough guide.", "Coordinates of k are in the reciprocal axes of the conventional cell.", "The remaining notes are on the crystal's structure and ground state.", "A partly filled 5f shell has several states in r²SCAN, and a calculation can end in one that is up to 0.1 eV per atom above the lowest, with another gap and another ranking of the magnetic orders. An order of the 5f electrons can distort a crystal far more here than it really does: in our tests it strained a cubic one by 3.5%.", "The ground state's moments on neptunium are the spins alone, without the orbital moments that spin–orbit coupling brings. The real moments on neptunium, and their order, may be quite different, or they may vanish.", "r²SCAN puts the filled 5f levels of neptunium too high and the empty ones too low, so the real gap may be much wider than r²SCAN's, as it was by 1.5 to 2 eV in our tests of three dioxides.", "With spin–orbit coupling a gap in r²SCAN is usually too narrow, so it needn't be nearer the real one than the gap without.", "r²SCAN can choose the wrong magnetic order, or give one to a crystal that really has none."], "caution": "Some of these results are doubtful; see the notes after them.", "structure": {"cell": {"a": 5.15, "b": 5.224, "c": 5.659, "alpha": 89.79, "beta": 64.18, "gamma": 63}, "sites": [["Cu", "1a", 0, 0, 0], ["Np", "1g", 0, 0.5, 0.5], ["F", "2i", 0.1287, 0.0995, 0.2421], ["F", "2i", 0.1463, 0.2304, 0.7677], ["F", "2i", 0.4995, 0.3999, 0.2561]], "relaxed_in": "r²SCAN", "starting_structure": "a calculated one from the Open Quantum Materials Database"}, "values": {"electron_mass_mₑ": 6.9, "electron_masses_by_direction_mₑ": {"at 10° from b": 4.5, "at 11° from c": 4.8, "normal to the bc plane": "over 50"}, "electron_density_of_states_mass_mₑ": 6.0, "effective_density_of_conduction_states_at_300_K_per_cm3": 3.7e+20, "conduction_bottom_at": "zone-boundary point k = (0.5, 0, 0)", "distance_to_the_next_conduction_band_of_its_spin_eV": 1.01, "distance_to_the_conduction_bottom_of_the_other_spin_eV": 1.35, "hole_mass_mₑ": 6.4, "hole_masses_by_direction_mₑ": {"at 7° from the normal to the bc plane": 2.9, "at 19° from c": 14, "at 18° from b": 19}, "hole_density_of_states_mass_mₑ": 4.6, "effective_density_of_valence_states_at_300_K_per_cm3": 2.5e+20, "valence_top_at": "zone-boundary point k = (0.5, 0, 0.5)", "distance_to_the_next_valence_band_of_its_spin_eV": 0.08, "distance_to_the_valence_top_of_the_other_spin_eV": 1.26}, "ground_state": {"method": "r²SCAN", "program": "dft", "energy_above_hull_meV_per_atom": 50, "magnetic_order": "ferrimagnetic"}, "notes_on_the_results": {"notes": ["Electrons, whose edge lies at the zone-boundary point k = (0.5, 0, 0): 4.47 mₑ at 10° from b, 4.80 at 11° from c and 410 normal to the bc plane, with a harmonic mean of 6.90. Their density-of-states mass, that of one band with both spins which would hold as many carriers as all their valleys do, is 5.98 mₑ. At the edge's own wavevector, the next band of its spin lies 1.11 eV higher. Among the states within 0.1 eV of the edge, that vertical distance falls to about 1.01 eV. The other spin's edge lies about 1.35 eV higher.", "HSE06 puts the conduction bottom at zone-boundary point k = (0.5, 0.5, 0), so the electrons' masses may differ from these.", "The gap of these bands, 0.75 eV, is well under HSE06's, 3.67, so their edges may be other states than the real ones, or have other shapes.", "The remaining notes are on the crystal's structure and ground state.", "The crystal's relaxation began in space group R-3 with 8 atoms in the primitive cell, and didn't keep that symmetry."], "on_the_method": {"known_error": "We have no test on magnets or on bands as narrow as its electrons' and holes', whose masses depend strongly on the functional, and whose real carriers often hop as small polarons."}}, "run_times": {"this_property": ["r²SCAN single point with band energies, 4 runs (8 atoms, 294 k-points, spin-polarised): from 44 s (bands at 320 k-points) to 72 s (bands at 226 k-points) on 16 vCPUs, summing to 3.5 min.", "BoltzTraP2, band interpolation and Boltzmann transport (8 atoms, 4 bands, 491 irreducible k-points): 6 s on 4 vCPUs (AMD EPYC).", "Together these used 56 vCPU-minutes."]}}